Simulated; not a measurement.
{"formula": "C29H35NO6", "space_group": "P1", "property": "spin–orbit splittings at the band edges", "method": {"name": "r²SCAN with spin–orbit coupling", "program": "dft", "known_error": "In our tests on 11 semiconductors with no atom heavier than tellurium, r²SCAN's split-off energies were typically 5% under the measured ones (in Carrier and Wei, arXiv:cond-mat/0403409), while its gaps are usually too narrow, and its spin splittings have had only one test against measurement (Sakano et al., arXiv:1205.3005)."}, "notes": ["The bands, and so the gap, were made self-consistent with spin–orbit coupling, with no atom moved.", "Coordinates of k are in the reciprocal axes of the conventional cell.", "The remaining notes are on the crystal's structure and ground state.", "In a crystal of molecules, the gap in r²SCAN+rVV10 was typically 35 to 45% narrower than by G₀W₀ in our tests."], "structure": {"cell": {"a": 5.687, "b": 9.931, "c": 12.221, "alpha": 113.1, "beta": 91.66, "gamma": 96.35}, "sites": [["C", "1a", 0, 0, 0], ["C", "1a", -0.0029, 0.6361, 0.7239], ["C", "1a", 0.02, 0.5878, 0.0583], ["C", "1a", 0.0446, 0.3642, 0.5446], ["C", "1a", 0.1144, 0.76, 0.4152], ["C", "1a", 0.2003, 0.619, 0.6614], ["C", "1a", 0.2234, 0.4825, 0.572], ["C", "1a", 0.2769, 0.5593, 0.059], ["C", "1a", 0.3053, 0.4348, 0.0989], ["C", "1a", 0.3107, 0.0906, 0.7717], ["C", "1a", 0.3605, 0.1393, 0.6816], ["C", "1a", 0.3778, 0.5296, 0.9391], ["C", "1a", 0.3942, 0.1472, 0.2647], ["C", "1a", 0.4519, 0.8168, 0.1484], ["C", "1a", 0.4813, 0.1182, 0.8646], ["C", "1a", 0.5488, 0.1735, 0.4701], ["C", "1a", 0.5846, 0.2138, 0.681], ["C", "1a", 0.5886, 0.2023, 0.3632], ["C", "1a", 0.6144, 0.0717, 0.2454], ["C", "1a", 0.6513, 0.254, 0.5809], ["C", "1a", 0.7007, 0.1972, 0.8675], ["C", "1a", 0.7434, 0.5935, 0.4031], ["C", "1a", 0.752, 0.2438, 0.7767], ["C", "1a", 0.7699, 0.9048, 0.3205], ["C", "1a", 0.7717, 0.1034, 0.1611], ["C", "1a", 0.7889, 0.8583, 0.5489], ["C", "1a", 0.8196, 0.5177, 0.6977], ["C", "1a", 0.8489, 0.751, 0.4281], ["C", "1a", 0.8403, 0.3803, 0.607], ["H", "1a", -0.0003, 0.6814, 0.035], ["H", "1a", 0.0637, 0.2573, 0.4757], ["H", "1a", 0.1057, 0.1081, 0.0294], ["H", "1a", 0.1134, 0.9137, 0.9739], ["H", "1a", 0.1536, 0.6982, 0.3235], ["H", "1a", 0.1993, 0.8732, 0.4438], ["H", "1a", 0.1358, 0.0334, 0.7701], ["H", "1a", 0.1907, 0.7102, 0.471], ["H", "1a", 0.2029, 0.3333, 0.0354], ["H", "1a", 0.2389, 0.4587, 0.1866], ["H", "1a", 0.2239, 0.121, 0.6116], ["H", "1a", 0.2361, 0.0845, 0.2766], ["H", "1a", 0.3011, 0.4197, 0.8757], ["H", "1a", 0.3402, 0.7113, 0.6831], ["H", "1a", 0.3823, 0.4672, 0.5241], ["H", "1a", 0.3386, 0.6104, 0.9039], ["H", "1a", 0.3721, 0.2131, 0.2136], ["H", "1a", 0.444, 0.0811, 0.9355], ["H", "1a", 0.4176, 0.0792, 0.4572], ["H", "1a", 0.4909, 0.4171, 0.1025], ["H", "1a", 0.5693, 0.5301, 0.9472], ["H", "1a", 0.5503, 0.5849, 0.4022], ["H", "1a", 0.5972, 0.8492, 0.5556], ["H", "1a", 0.6627, 0.531, 0.7474], ["H", "1a", 0.7035, 0.3016, 0.3733], ["H", "1a", 0.7902, 0.5167, 0.3169], ["H", "1a", 0.812, 0.5622, 0.4729], ["H", "1a", 0.8305, 0.2228, 0.9419], ["H", "1a", 0.8707, 0.8316, 0.6185], ["H", "1a", 0.8547, 0.9719, 0.5639], ["H", "1a", 0.8702, 0.9863, 0.9277], ["H", "1a", 0.9254, 0.3025, 0.7785], ["H", "1a", 0.9153, 0.4894, 0.9916], ["H", "1a", 0.9488, 0.6071, 0.1444], ["H", "1a", 0.9774, 0.7417, 0.794], ["O", "1a", 0.3683, 0.8478, 0.0704], ["O", "1a", 0.4227, 0.6867, 0.1549], ["O", "1a", 0.7164, 0.7809, 0.3352], ["O", "1a", 0.7955, 0.2201, 0.1497], ["O", "1a", 0.8767, 0.9865, 0.0968], ["O", "1a", 0.9415, 0.9971, 0.3661], ["N", "1a", 0.5965, 0.9261, 0.2454]], "relaxed_in": "r²SCAN+rVV10", "starting_structure": "a measured one from the Crystallography Open Database"}, "values": {"r²SCAN_gap_without_the_coupling_eV": 3.4, "r²SCAN_gap_with_the_coupling_eV": 3.4, "valence_top_at": "zone-boundary point k = (0, 0, 0.5)", "conduction_bottom_at": "near k = (0.46, −0.29, 0.54)", "valence_spin_splitting_meV": 0, "valence_spin_splitting_coefficient_α_eV_Å": "under 0.05", "conduction_spin_splitting_meV": 0}, "ground_state": {"method": "r²SCAN+rVV10", "program": "dft", "energy_above_hull_meV_per_atom": 164, "magnetic_order": "none"}, "notes_on_the_results": {"notes": ["Without the coupling, neither edge is a threefold level that lies clear of the other bands, so no split-off energy is given.", "Spins at the valence edge: the band's two branches lie within 1 meV of each other. Near the zone-boundary point k = (0, 0, 0.5) they have no splitting that is linear in k, or one with a coefficient under 0.05 eV Å.", "Spins at the conduction edge: the band's two branches lie within 1 meV of each other. The edge lies 0.156 Å⁻¹ from the zone-boundary point k = (0.5, −0.5, 0.5), where time reversal makes them meet, and 2.2 meV lower than the band there. That is more than the splitting, so the edge has been moved by something else, and no linear coefficient describes it.", "The remaining notes are on the crystal's structure and ground state.", "Its volume ends 6% smaller than in the measured structure from which it began. The calculation leaves out thermal and zero-point expansion."]}, "run_times": {"this_property": ["r²SCAN single point, 2 runs (71 atoms): 12 s (24 k-points) and 43 s (72 k-points) on 16 vCPUs.", "r²SCAN single point with band energies, 3 runs (71 atoms, 24 k-points): from 27 s (bands at 15 k-points) to 56 s (bands at 82 k-points) on 16 vCPUs, summing to 1.9 min.", "r²SCAN+SOC single point with band energies (71 atoms, 24 k-points, with a search for the band edges over many further k-points): 4.7 min on 16 vCPUs (Intel Xeon).", "Together these used 2.0 vCPU-hours."]}}